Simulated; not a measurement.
{"formula": "Si2ON2", "space_group": "Cmc2_1", "property": "point defect", "of": {"defect": "F on O's site"}, "method": {"name": "DD-RSH-CAM supercell at one k-point, with the atoms relaxed from where r²SCAN left them after a search in PBEsol, and corrected for its size, with r²SCAN's changes of energy in a larger supercell of 160 atoms", "program": "VASP 6.6.1, with our DFT code for the band gap and the permittivities, and pydefect 0.10.1 for the correction", "known_error": "Seventeen donors' levels were 0.19 eV from measured ones on average, but the six deeper than 0.1 eV were 0.4 off and the worst 1.7; those tests had no larger supercell and no relaxation in the hybrid."}, "notes": ["Charges from +1 to −3 were calculated, in a supercell of 80 atoms whose images lie 10.5 Å apart. There, at one mean-value k-point, away from Γ, VASP relaxed 16 defect structures with PBEsol, and then, with r²SCAN, the best at each charge that the defect held. A relaxation stops, often at its first step in the second functional, once it is predicted to gain under 4 meV more in the first or 8 meV in the second, and that gain is counted. One that runs out of steps may have up to 50 meV left. The size correction (after Kumagai and Oba) uses a static permittivity of 5.3 to 6.4 by axis.", "The study in r²SCAN has these doubts. A charge more negative than −1 would be unusual for this defect, and isn't counted. Its last electrons may be trapped on the host's atoms beside it. Whether a charge more negative than −1 is stable isn't known, since that turns on an energy that this method can't give. The hybrid started only from its structures, so a level beside a charge of −2 isn't settled here either.", "Only the nearest neighbours are listed, so longer bonds may be left out.", "In our tests on nine oxides of Zn, Cd or main-group metals, DD-RSH-CAM's gap was always wider than the measured one, by 0.7 eV on average. So this gap may be too wide, and levels may lie nearer one edge or both than is given.", "The remaining notes are on the crystal's structure and ground state.", "The gap in r²SCAN is typically 20 to 30% too narrow, by our tests."], "caution": "Some of these results are doubtful; see the notes after them.", "structure": {"cell": {"a": 8.885, "b": 5.501, "c": 4.856}, "sites": [["Si", "8b", 0.1768, 0.1506, 0], ["O", "4a", 0, 0.2108, 0.0513], ["N", "8b", 0.2183, 0.1241, 0.6552]], "relaxed_in": "r²SCAN", "starting_structure": "a measured one from the Crystallography Open Database"}, "values": {"host_band_gap_eV": 8.13, "stable_charges": [1, -1], "further_charges_may_be_stable": true, "transition_levels": [{"charges": "+1/-1", "above_valence_band_eV": 5.23, "below_conduction_band_eV": 2.9}]}, "ground_state": {"method": "r²SCAN", "program": "our DFT code", "energy_above_hull_meV_per_atom": 0, "magnetic_order": "none"}, "notes_on_the_results": {"notes": ["VASP then relaxed the perfect cell and five of the defect's structures in DD-RSH-CAM, on the same lattice. The perfect cell's atoms moved by up to 0.10 Å, which gained 0.27 eV, and the defect's structures were given the same moves beforehand. The valence-band top is the perfect cell's highest level, moved by r²SCAN's step from its k-point to the true top. The gap of 8.13 eV is DD-RSH-CAM's by our DFT code on r²SCAN's structure, less the 0.11 eV by which relaxing narrowed it at the cell's k-point. DD-RSH-CAM's share of exact exchange falls from 100% at short range to 31% at long range, which is the inverse of the crystal's electronic permittivity, and is half way between at 0.3 Å.", "With r²SCAN, VASP also relaxed the states that are stable or nearly so in a larger supercell, of 160 atoms whose images lie 13.2 Å apart, and corrected them likewise. That changed their energies by −0.02 eV at +1, −0.01 eV at 0, −0.01 eV at −1 and −0.03 eV at −2. DD-RSH-CAM wasn't run in that cell, and its energies at those charges are given the same changes.", "As the Fermi level rises through the gap, the defect's charge seems to go from +1 to −1, then −2. (+1/−1) lies 5.23 eV above the valence-band top and 2.90 eV below the conduction-band bottom. It takes more than one electron at once (negative U), and there the charge 0 lies 0.27 eV higher. (−1/−2) isn't settled, and came out 7.54 eV above the valence-band top and 0.60 eV below the conduction-band bottom.", "Counting from the valence-band top, the study from r²SCAN's energies, in HSE06's gap of 6.6 eV, has (+1/−1) at 3.90 eV; (−1/−2) at 6.40 eV. That puts (+1/−1) 2.70 eV and (−1/−2) 0.21 eV below HSE06's conduction-band bottom. Not all of that study's levels are settled.", "At a charge of +1, it has 2 Si at 1.78 Å, where O had 2 Si at 1.61 Å. At a charge of −1, it has 2 Si at 1.95 to 2.01 Å, where O had 2 Si at 1.61 Å, and lies 1.5 Å off the site. At a charge of −2, with one unpaired electron and 54% of the atoms' spin on two Si and one N, it has 1 Si at 1.75 Å, where O had 2 Si at 1.61 Å, and lies 1.6 Å off the site.", "At a charge of −3 it can rearrange, but the best such structure that was found misses being stable by 0.35 eV where it comes nearest: it has 1 Si at 1.76 Å, where O had 2 Si at 1.61 Å, and lies 1.6 Å off the site, and one O atom has moved 1.1 Å away from the defect's site.", "The defect's own relaxation in DD-RSH-CAM gained 0.01 eV at +1, 0.05 eV at 0, 0.06 eV at −1, 0.05 eV at −2 and 0.10 eV at −3.", "The following capture's numbers are only for information, and aren't settled, since one of its two states isn't counted as stable. At a charge of −1 the defect can capture a hole from the valence-band top, which frees 4.96 eV. The atoms then move, by 10.8 amu^½ Å in mass-weighted distance, and give 2.98 eV to phonons, so the emission peaks at 1.99 eV. Of that relaxation, 0.29 eV is the correction for the cell's size, mostly for the ions' polarisation beyond it. The motion and its forces are only those within the cell. By the forces that set off that motion, the phonons' mean energy is 55 meV, and so the Huang–Rhys factor is 54. That makes the band 0.95 eV wide at half its height in the cold, and 1.07 eV at 300 K. The two states' parabolas cross 0.33 eV up, which is the classical barrier to capture without light. Any error in DD-RSH-CAM's gap passes into these energies. This capture is at the level (0/−1), 4.96 eV above the valence-band top and 3.17 eV below the conduction-band bottom. That isn't among the levels above, since the state at a charge of 0 misses being stable by 0.27 eV where it comes nearest. In that state, with one unpaired electron and 54% of the atoms' spin on one Si, it has 1 Si at 1.57 Å, where O had 2 Si at 1.61 Å, and one Si atom has moved 1.2 Å away from the defect's site."]}, "run_times": {"this_property": ["Our DFT code, r²SCAN DFPT permittivity and Born charges with their ground state (10 atoms, 72 k-points, further k-points of its own for the field's response): 9 s on 4 vCPUs (AMD EPYC).", "Our DFT code, RPA@r²SCAN dielectric matrix at one q-point with its ground state (10 atoms, 6 k-points, 1,065 empty bands, 150 eV screening cutoff): 17 s on 16 vCPUs (AMD EPYC).", "Our DFT code, DD-RSH-CAM single point (10 atoms, 60 k-points): 16 s on 16 vCPUs (AMD EPYC).", "Our DFT code, DD-RSH-CAM's screened stand-in single point with band energies (10 atoms, 60 k-points, bands at 2 k-points): 23 s on 16 vCPUs (AMD EPYC).", "Our DFT code, r²SCAN single point (10 atoms, 72 k-points): 4 s on 4 vCPUs (AMD EPYC).", "Our DFT code, HSE06 single point with band energies (10 atoms, 60 k-points, bands at 2 k-points): 28 s on 16 vCPUs (AMD EPYC).", "Our DFT code, r²SCAN single point with band energies (10 atoms, 180 k-points, bands at 4 k-points): 5 s on 4 vCPUs (AMD EPYC).", "Our DFT code, r²SCAN DFPT Γ-point phonons, permittivity and Born charges with their ground state (10 atoms, 72 k-points, further k-points of its own for the field's response): 14 s on 16 vCPUs (AMD EPYC).", "pydefect, finite-size charge corrections, 25 runs: 2 to 3 s each on 4 vCPUs, summing to 52 s.", "Its runs, timed or not, include those on the perfect crystal, and the semilocal search for the defect's structures."]}}